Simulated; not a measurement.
{"formula": "NbFeRuAl", "space_group": "F-43m", "property": "band gap under pressure", "method": {"name": "r²SCAN, from cells of slightly less and more volume with the shape and atoms relaxed, at 0 K", "program": "dft", "known_error": "In our tests of r²SCAN on nine mostly stiff crystals without moments, the gap's dE/d ln V was on average 1.0 eV from the measured one and its dE/dP 7 meV per GPa, though a soft crystal's error per GPa can be many times that."}, "notes": ["The remaining notes are on the crystal's structure and ground state.", "r²SCAN puts the magnetic metals Cr, Fe and Co too low in energy beside many of their compounds, so one that has been made can seem unstable, most of all where that element is among its competing phases.", "In an intermetallic compound, boride, carbide or silicide of a transition metal, the gap in r²SCAN can be too wide as well as too narrow."], "structure": {"cell": {"a": 6.032}, "sites": [["Nb", "4a", 0, 0, 0], ["Fe", "4c", 0.25, 0.25, 0.25], ["Ru", "4d", 0.75, 0.75, 0.75], ["Al", "4b", 0.5, 0.5, 0.5]], "relaxed_in": "r²SCAN", "starting_structure": "a calculated one from the Open Quantum Materials Database"}, "values": {"gap_slope_with_pressure_meV_per_GPa": -6.5, "gap_slope_with_log_volume_eV": 1.53, "least_direct_gap_slope_with_log_volume_eV": 3.24, "hydrostatic_bulk_modulus_GPa": 235}, "ground_state": {"method": "r²SCAN", "program": "dft", "energy_above_hull_meV_per_atom": 36, "band_gap_eV": 0.19, "magnetic_order": "none"}, "notes_on_the_results": {"notes": ["With 1% less and more volume (steps of 0.01 in ln V), and the shape and atoms relaxed, the pressure changes by +2.40 and −2.30 GPa, which is a bulk modulus of 235 GPa.", "The r²SCAN gap changes by −16 meV when squeezed and by +15 meV when stretched, so dE/d ln V is 1.53 eV and dE/dP is −6.5 meV per GPa.", "The least direct gap changes by −33 meV when squeezed and by +32 meV when stretched, so its dE/d ln V is 3.24 eV and its dE/dP is −13.8 meV per GPa."]}, "run_times": {"this_property": ["r²SCAN relaxation in a fixed cell, 3 runs (4 atoms, 9×9×9 k-mesh, 1 step): 7 to 8 s each on 4 vCPUs (AMD EPYC), summing to 22 s.", "r²SCAN single point with band energies, 2 runs (4 atoms, 432 k-points, bands at 84 k-points): 6 to 7 s each on 4 vCPUs (AMD EPYC).", "Together these used 2.3 vCPU-minutes."]}}